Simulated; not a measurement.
{"step": "Mo(cyclo[C(CH2CH2)CHCHCHCH])* → Mo* + cyclo[C(CH2CH2)CHCHCHCH]*", "face": "Mo(110)", "about": "Part of a network of reactions for the thermal atomic layer deposition of Mo on itself. The slab was cut from the crystal at rev-vdW-DF2's lattice (a = 3.149 Å), and is 6.7 Å thick, with its lowest 50% of atoms held. In rev-vdW-DF2's tests of this slab with Cl, CO and an adatom, a finer k-mesh than the energies' moved an energy of adsorption by up to 0.03 eV (1.5%), a wider cell (where the site was the same) by 0.02 eV (0.8%), and more held layers by 0.02 eV (0.9%), where the percentages are of those energies' mean size. ", "method": "Plane-wave PAW DFT in our DFT code. rev-vdW-DF2 made the structures and vibrations, from starts that learned potentials proposed, and r²SCAN+rVV10, optB88-vdW and RPBE are single points on those structures. optB88-vdW is close kin to rev-vdW-DF2, so their agreement shows little, and RPBE has no dispersion, so it binds large fragments too weakly. A star marks what is adsorbed. Each fragment is alone in its cell on a clean face, where a film that grows is crowded and rough. Energies are electronic, with no zero-point energy unless they say so. The slab is Mo64, with its lowest 32 atoms held, in a cell of 1.12 nm² by 25 Å, with a dipole correction. Its k-mesh is 2×2 shifted for structures and 3×3 for energies, which are extrapolated from a Gaussian smearing of 0.2 eV. Each energy had a search for lower electronic states. rev-vdW-DF2's also tested for a magnet, and the other methods have spin only where it found one. Wavenumbers are with the slab held still, so by the reduced mass the stretch of a bond to one of its atoms is too low, by up to about half where that atom is much the lighter. Reactants and products are each at their lowest found, and apart, from runs that aren't among those timed here. Atoms count as bonded within 1.22 times the sum of their covalent radii plus 0.1 Å, and hollows of different stacking aren't told apart.", "search": "The learned potential PET-MAD began 32 scans, and refined the lowest. Another learned potential climbed from 32 copies of the lowest tops. A second search began from a low pose of Mo(cyclo[C(CH2CH2)CHCHCHCH])* that DFT had relaxed. DFT tried 5 of the lowest paths, and a lower one may exist. Moves between sites and conformers are taken to be faster than the step. One calculator jumped between all these structures, which is the likely cause of any warning on its trajectory's energy.", "known_errors": ["Against 15 barriers of small molecules on Ru, Rh, Ir and NiAl, derived from measurements (three are those of functionals that match molecular beams, one of them RPBE), the mean absolute error was 0.41 eV (46% of the mean size) in rev-vdW-DF2, 0.50 (55%) in r²SCAN+rVV10, 0.35 (39%) in optB88-vdW and 0.16 (18%) in RPBE. On average rev-vdW-DF2 put the 7 from the gas 0.56 eV (77%) too low, the 5 splittings on the surface 0.29 eV (31%) too low and the 3 recombinations 0.28 eV (22%) too high. In rev-vdW-DF2, 29 differences between them of over 0.2 eV (0.87 on average) were 58% off, and 86% had the right sign. So rev-vdW-DF2 missed our pass mark (0.2 eV and 25%, with differences under 50% off and 85% right in sign). RPBE met it. Trends between faces are barely tested. No measured case had a halogen, a precursor or a large ligand, or was on Mo or a silicide.", "In all 26 whole reactions that were checked against tabulated enthalpies (of metal halides, carbonyls and RuO₄), all four methods put the way from the gaseous precursor to the film too far uphill, by a mean 1.6 to 1.9 eV a molecule (47% to 57% of the mean size). Their spread doesn't show this error, and how it's shared among the steps is unknown.", "A random 162 steps were searched again on PET-MAD alone, about three times as hard and from another seed. In rev-vdW-DF2 its top was over 0.1 eV lower (about 14% of a typical barrier) in 24, and that much higher in 11. Only 10 of the lower ones were converged saddles that lead to the products, and those were at most 0.5 eV lower.", "As a test of the program alone, VASP made r²SCAN+rVV10 single points on the same structures for 1099 steps of smaller fragments without spin. Its barriers differed from our DFT code's by a mean 0.004 eV (0.6% of their mean size), and by at most 0.03."], "outcome": "The top is a saddle that was converged on DFT's forces, with a negative curvature along its mode. DFT relaxations from its two sides gave the structures before and after it. Those could stop at 0.05 eV/Å, so either may be a shelf and no true minimum.", "top_above_the_reactants_eV": {"rev-vdW-DF2": 0.52, "r²SCAN+rVV10": 0.52, "optB88-vdW": 0.44, "RPBE": 0.43, "range": "0.09 eV, 19% of their mean size (0.08 eV without RPBE)"}, "reaction_energy_eV": {"rev-vdW-DF2": -0.13, "r²SCAN+rVV10": -0.1, "optB88-vdW": -0.26, "RPBE": -0.34, "range": "0.24 eV, 116% of their mean size (0.16 eV without RPBE)", "signs": "agree"}, "rates": {"about": "By transition-state theory, at kT/h over the highest in free energy of the top and the two sides, with no tunnelling, diffusion or count of equivalent paths. Where two fragments meet, a constant is per site, and is to be multiplied by both coverages. The adsorbate's atoms vibrate harmonically on a rigid slab, with imaginary modes and those under 50 cm⁻¹ raised to that, which understates the entropy of what is loosely bound.", "°C": [200, 300, 400], "forward": {"rev-vdW-DF2_zero_point_change_to_the_top_eV": 0.03, "rev-vdW-DF2_prefactor_over_the_top_at_300_°C_per_s": "3.6e+12", "log10_rate_constant_per_s": {"rev-vdW-DF2": [6.7, 7.7, 8.5], "r²SCAN+rVV10": [6.7, 7.8, 8.5], "optB88-vdW": [7.6, 8.5, 9.1], "RPBE": [7.6, 8.5, 9.1], "range": [0.9, 0.8, 0.6], "range_without_RPBE": [0.9, 0.8, 0.6]}}, "backward": {"rev-vdW-DF2_zero_point_change_to_the_top_eV": -0.07, "rev-vdW-DF2_prefactor_over_the_top_at_300_°C_per_s": "1.6e+12", "log10_rate_constant_per_s": {"rev-vdW-DF2": [6.0, 7.1, 7.8], "r²SCAN+rVV10": [6.3, 7.3, 8.1], "optB88-vdW": [5.5, 6.7, 7.5], "RPBE": [4.7, 6.0, 6.9], "range": [1.6, 1.3, 1.2], "range_without_RPBE": [0.8, 0.6, 0.6]}}}, "in_rev-vdW-DF2": {"apart": {"Mo(cyclo[C(CH2CH2)CHCHCHCH])*": "Mo to 4 Mo; C to 2 Mo (×3); C to 1 Mo (×3); H to 1 Mo; C to 3 Mo", "Mo*": "Mo to 4 Mo", "cyclo[C(CH2CH2)CHCHCHCH]*": "C to 2 Mo (×5); H to 1 Mo; C to 1 Mo"}, "along_the_path": {"before": {"eV_against_the_top_on_the_structures_mesh": -0.09, "parting_Mo1–C15_Å": 2.44, "bonded": "Mo to 4 Mo; C to 3 Mo (×2); H to 1 Mo; C to 1 Mo (×3); C to 2 Mo"}, "top": {"eV_against_the_top_on_the_structures_mesh": 0.0, "parting_Mo1–C15_Å": 2.87, "bonded": "Mo to 4 Mo; C to 3 Mo (×2); H to 1 Mo; C to 1 Mo (×3); C to 2 Mo"}, "after": {"eV_against_the_top_on_the_structures_mesh": -0.58, "parting_Mo1–C15_Å": 4.03, "bonded": "Mo to 4 Mo; C to 3 Mo (×2); H to 1 Mo; C to 1 Mo (×3); C to 2 Mo"}}, "at_the_top": {"bonds_to_the_slab_Å": {"Mo1–Mo(s)": [2.31, 2.41, 2.91, 3.18], "C2–Mo(s)": [2.26, 2.46, 2.59], "H4–Mo(s)": [2.1], "C8–Mo(s)": [2.56], "C9–Mo(s)": [2.16], "C11–Mo(s)": [2.32, 2.44], "C13–Mo(s)": [2.38, 2.66, 2.67], "C15–Mo(s)": [2.15]}, "own_bonds_Å": {"C2–H4": 1.14, "C2–C5": 1.56, "C5–C8": 1.51, "C8–C9": 1.47, "C9–C11": 1.48, "C11–C13": 1.52, "C8–C15": 1.46, "C13–C15": 1.49}, "bader_charge_e": -1.6, "bader_charges_e": {"Mo1": -0.0, "C2": -0.44, "C5": 0.02, "C8": -0.17, "C9": -0.22, "C11": -0.31, "C13": -0.31, "C15": -0.23}, "work_function_eV": {"clean": 4.84, "with_it": 3.85}, "d_band_centre_of_the_bonded_atoms_when_clean_eV": -0.21, "largest_move_of_a_slab_atom_Å": 0.23, "wavenumbers_cm-1": "80i 99 122 149 172 206 234 262 285 319 362 395 443 535 559 576 641 675 692 738 766 830 836 866 881 896 923 974 1047 1063 1085 1142 1174 1199 1207 1239 1285 1306 1326 1393 2510 2735 2774 2852 2922 2947 2988 3049", "structure_Å": "Mo1 0.00 0.00 1.81; C2 -4.70 2.03 1.85; H3 -4.67 3.07 2.27; H4 -5.78 1.71 2.08; C5 -3.79 1.11 2.72; H6 -2.77 1.53 2.75; H7 -4.16 1.12 3.77; C8 -3.75 -0.32 2.24; C9 -4.95 -1.16 2.29; H10 -5.79 -0.92 2.95; C11 -4.52 -2.56 2.04; H12 -5.06 -3.34 2.60; C13 -3.00 -2.56 2.00; H14 -2.44 -3.38 2.47; C15 -2.56 -1.17 2.32; H16 -1.77 -0.98 3.07; Mo(s) 1.93 1.32 0.08; Mo(s) -2.48 -1.13 0.17; Mo(s) 0.19 -1.34 -0.06; Mo(s) -0.78 1.41 0.02; Mo(s) -6.27 1.40 0.06; Mo(s) -3.52 1.39 0.04; Mo(s) -4.47 3.89 0.07; Mo(s) -5.38 -1.25 0.17; Mo(s) -4.38 -3.74 0.05; Mo(s) -1.68 -3.79 0.03"}}, "doubts": ["Some of these results are doubtful; see the notes after them."], "notes_on_the_results": {"doubts": ["Mo(cyclo[C(CH2CH2)CHCHCHCH])* has a ring that lies on the slab, and holds its Mo by only one carbon, so it's well on the way to splitting."]}, "run_times": ["a search for a fragment's poses with the learned potential PET-MAD (80 atoms): 632 s on 16 vCPUs (AMD EPYC).", "a search for a step's saddles with the learned potential PET-MAD, 3 runs (80 atoms): 1,205 to 2,577 s each on 16 vCPUs (AMD EPYC, Intel Xeon).", "rev-vdW-DF2 search for a saddle and its ends in our DFT code, with the learned potential PET-MAD choosing the steps, 3 runs (80 atoms): 393 to 1,391 s each on 16 vCPUs (AMD EPYC).", "rev-vdW-DF2 relaxation of a slab in our DFT code (64 atoms): 29 s on 16 vCPUs (AMD EPYC).", "rev-vdW-DF2 single point on a slab in our DFT code, with a search for lower electronic states, 3 runs (64 to 80 atoms): 20 to 807 s each on 16 vCPUs (AMD EPYC, Intel Xeon).", "r²SCAN+rVV10 single point on a slab in our DFT code, with a search for lower electronic states, 2 runs (64 to 80 atoms): 166 to 252 s each on 16 vCPUs (AMD EPYC, Intel Xeon).", "optB88-vdW single point on a slab in our DFT code, with a search for lower electronic states, 2 runs (64 to 80 atoms): 41 to 72 s each on 16 vCPUs (AMD EPYC).", "RPBE single point on a slab in our DFT code, with a search for lower electronic states, 2 runs (64 to 80 atoms): 45 to 80 s each on 16 vCPUs (AMD EPYC, Intel Xeon).", "searches for saddles and their ends with a learned potential, and not DFT (80 atoms): 17 s on one shared H100.", "rev-vdW-DF2 force constants of an adsorbate by finite differences in our DFT code, 3 runs (80 atoms): 524 to 1,162 s each on 16 vCPUs (AMD EPYC, Intel Xeon)."]}